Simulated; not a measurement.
{"formula": "GeAsS", "space_group": "Pnna", "property": "point defect", "of": {"defect": "interstitial H"}, "method": {"name": "r²SCAN+rVV10 supercell at one k-point, searched from several starting structures in PBEsol, corrected for its size, and set against HSE06's band edges", "program": "VASP 6.6.1, with our DFT code for the band edges and the permittivity, and pydefect 0.10.1 for the correction", "known_error": "Hydrogen's levels were 0.07 eV from measured ones on average in eight semiconductors; formation energies were 0.5 eV off for Schottky and Frenkel pairs, nearly all in halides, and a like calculation of neutral oxygen vacancies was 0.8 eV off."}, "notes": ["Charges from +1 to −1 were calculated, in a supercell of 48 atoms whose images lie 10.0 Å apart. There, at one mean-value k-point, away from Γ, VASP relaxed 14 defect structures with PBEsol, and then, with r²SCAN+rVV10, the best at each charge that the defect held. A relaxation stops, often at its first step in the second functional, once it is predicted to gain under 4 meV more in the first or 8 meV in the second, and that gain is counted. One that runs out of steps may have up to 50 meV left. The size correction (after Kumagai and Oba) uses a static permittivity of 6.8 to 12.2 by axis.", "H₂ is taken as no richer than at 1000 K and 1 bar, and all else is at 0 K. Steam and hydrogen's other gaseous compounds are counted only as solids at 0 K, so in a crystal that hydrogen reduces easily the true formation energy is higher.", "Only its likeliest places were calculated, so a lower one may have been missed. Only the nearest neighbours are listed, so longer bonds may be left out. HSE06 often makes so wide a gap too narrow, by a few tenths of an eV or, in the widest, by over 2 eV, so levels may lie further from one edge or both than is given, and one just inside the true gap may be missed. The edges' error also passes into the formation energies of charged states, and of those with a shallow or localised carrier.", "The remaining notes are on the crystal's structure and ground state.", "The gap in r²SCAN+rVV10 is typically 20 to 30% too narrow, by our tests."], "structure": {"cell": {"a": 4.981, "b": 10.004, "c": 11.635}, "sites": [["Ge", "4c", 0.25, 0, 0.2373], ["Ge", "4d", 0.6909, 0.25, 0.25], ["As", "8e", 0.0814, 0.5897, 0.8751], ["S", "8e", 0.0743, 0.651, 0.3811]], "relaxed_in": "r²SCAN+rVV10", "starting_structure": "a guess, made by putting other elements into another crystal's structure, and relaxing or resizing it with learned potentials"}, "values": {"host_band_gap_eV": 2.59, "stable_charges": [1, -1], "transition_levels": [{"charges": "+1/-1", "above_valence_band_eV": 1.76, "below_conduction_band_eV": 0.83}], "formation_energy_with_fermi_level_at_valence_band_top_eV": {"+1": 0.13, "0": 2.53, "-1": 3.65}, "formation_energy_with_fermi_level_in_mid_gap_eV": 1.42, "growth_for_these_energies": {"favours_the_defect": "most", "chemical_potentials_from_elements_at_0_K_eV": {"H": -0.71}, "in_equilibrium_with": ["H₂ gas at 1000 K and 1 bar"]}}, "ground_state": {"method": "r²SCAN+rVV10", "program": "our DFT code", "energy_above_hull_meV_per_atom": 0, "magnetic_order": "none"}, "notes_on_the_results": {"notes": ["Aligned by the mean electrostatic potential, HSE06's valence-band top lies 0.24 eV below r²SCAN+rVV10's, and its conduction-band bottom 0.24 eV above r²SCAN+rVV10's, whose gap is 2.11 eV with the supercell's settings. Unless it is said below, a deep level stays put while those edges move, so its depth changes by that edge's shift.", "The level (+1/−1) takes more than one electron at once (negative U), and there the charge 0 lies 0.64 eV higher.", "At a charge of +1, it has 1 S at 1.39 Å. At a charge of −1, it has 1 Ge at 1.54 Å, and one Ge atom has moved 1.2 Å towards it."]}, "run_times": {"this_property": ["Our DFT code, r²SCAN single point (24 atoms, 16 k-points): 14 s on 4 vCPUs (AMD EPYC).", "Our DFT code, r²SCAN single point (24 atoms, 72 k-points): 11 s on 16 vCPUs (AMD EPYC).", "Our DFT code, r²SCAN single point with band energies, 3 runs (24 atoms, 16 k-points): from 9 s (bands at 20 k-points) to 19 s (bands at 53 k-points) on 16 vCPUs (AMD EPYC), summing to 42 s.", "Our DFT code, r²SCAN single point with band energies, 2 runs (24 atoms): 21 s (16 k-points, bands at 10 k-points) and 26 s (32 k-points, bands at 4 k-points) on 4 vCPUs (AMD EPYC).", "Our DFT code, HSE06 single point with band energies (24 atoms, 20 k-points, bands at 5 k-points): 3.6 min on 32 vCPUs (AMD EPYC).", "Our DFT code, r²SCAN DFPT Γ-point phonons, permittivity and Born charges with their ground state (24 atoms, 36 k-points, further k-points of its own for the field's response): 3.0 min on 16 vCPUs (AMD EPYC).", "pydefect, finite-size charge corrections, 14 runs: 2 to 3 s each on 4 vCPUs (AMD EPYC), summing to 32 s.", "Its runs, timed or not, include those on the perfect crystal, and any on an element, but not those behind its hull of competing phases."]}}